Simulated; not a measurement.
{"formula": "Sc4NiRh2Au", "space_group": "R-3m", "property": "Bader charges", "method": {"name": "r²SCAN, with Bader's analysis of the density", "program": "our DFT code", "known_error": "In our tests on over 100 crystals, our DFT code's and VASP's mean charges of an element differed by 0.01 e in the median, and by about 0.3 e at most, in perchlorates, where our DFT code's match a calculation with all the electrons."}, "notes": ["A Bader charge is not an oxidation state: in a salt it's usually smaller, and in an alloy it also counts how the atoms share the space.", "Our own script averages the atoms' charges, and gives any maximum of the density on a bond between two like atoms of a non-metal or metalloid to those atoms.", "Electrons between the atoms, as in an electride, count as an atom's unless the density has a maximum there.", "The values leave out spin–orbit coupling."], "values": {"mean_charges_e": {"Sc": 1.57, "Ni": -1.24, "Rh": -1.72, "Au": -1.62}, "mean_basin_volumes_Å3": {"Sc": 10.5, "Ni": 19.6, "Rh": 24.7, "Au": 25.6}}, "structure": {"cell": {"a": 4.587, "c": 22.513}, "sites": [["Sc", "6c", 0, 0, 0.1206], ["Sc", "6c", 0, 0, 0.3716], ["Ni", "3a", 0, 0, 0], ["Rh", "6c", 0, 0, 0.2511], ["Au", "3b", 0, 0, 0.5]], "relaxed_in": "r²SCAN", "starting_structure": "a calculated one from the Alexandria database"}, "ground_state": {"method": "r²SCAN", "program": "our DFT code", "energy_above_hull_meV_per_atom": 49, "magnetic_order": "none"}, "run_times": {"this_property": ["Our DFT code, r²SCAN single point with Bader charges (8 atoms, 864 k-points): 50 s on 4 vCPUs (Intel Xeon)."]}}